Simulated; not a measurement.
{"formula": "Ru5Si3", "space_group": "Pbam", "property": "Bader charges", "method": {"name": "r²SCAN, with Bader's analysis of the density", "program": "our DFT code", "known_error": "In our tests on over 100 crystals, our DFT code's and VASP's mean charges of an element differed by 0.01 e in the median, and by about 0.3 e at most, in perchlorates, where our DFT code's match a calculation with all the electrons."}, "notes": ["Sites are numbered by element in the order of the structure's list, and are given only where an element's atoms differ by 0.05 e or more.", "A Bader charge is not an oxidation state: in a salt it's usually smaller, and in an alloy it also counts how the atoms share the space.", "Our own script averages the atoms' charges, and gives any maximum of the density on a bond between two like atoms of a non-metal or metalloid to those atoms.", "Electrons between the atoms, as in an electride, count as an atom's unless the density has a maximum there."], "caution": "The crystal's structure or ground state is in some doubt; see the notes after the results.", "values": {"mean_charges_e": {"Ru": -0.5, "Si": 0.83}, "charges_of_unlike_sites_e": {"Ru1": -0.46, "Ru2": -0.44, "Ru3": -0.57, "Si1": 0.92, "Si2": 0.79}, "mean_basin_volumes_Å3": {"Ru": 14.8, "Si": 9.6}}, "structure": {"cell": {"a": 5.235, "b": 9.783, "c": 4.018}, "sites": [["Ru", "2a", 0, 0, 0], ["Ru", "4g", 0.1579, 0.2731, 0], ["Ru", "4h", 0.1654, 0.6093, 0.5], ["Si", "2c", 0, 0.5, 0], ["Si", "4h", 0.1301, 0.8636, 0.5]], "relaxed_in": "r²SCAN", "starting_structure": "a calculated one from the Materials Project"}, "ground_state": {"method": "r²SCAN", "program": "our DFT code", "energy_above_hull_meV_per_atom": 38, "magnetic_order": "none"}, "notes_on_the_results": {"notes": ["The remaining notes are on the crystal's structure and ground state.", "Learned potentials relaxed some other structures of this formula and put them higher, and DFT didn't calculate them, so one may still be lower."]}, "run_times": {"this_property": ["Our DFT code, r²SCAN single point with Bader charges (16 atoms, 448 k-points): 24 s on 16 vCPUs (AMD EPYC)."]}}